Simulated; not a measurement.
{"formula": "TlMnCl3", "space_group": "Pnma", "property": "magnetic ground state among collinear orders", "method": {"name": "r²SCAN+U+rVV10 (U = 1.7 eV on Mn)", "program": "dft", "known_error": "On oxides and halides with a U in our tests, it told rightly whether a magnet has a net moment or is an antiferromagnet in 158 of 184, missed measured ordered moments by 0.3 μB on average, and gave an order to 10 of 11 that really have none. Its competing phases and elements may have used one too. Put on one zero, their energies agreed within 0.13 meV per atom in nine of ten, but about one magnetic run in fifty ended in another state."}, "notes": ["The moments are spins alone, and a site's is that within a sphere whose radius is about 0.4 of its atom's shortest bond.", "A label such as Cl2 counts that element's sites, in the structure's order.", "The values with spin–orbit coupling rest on a further run, with no atom moved and the spins started along c. All the others leave it out.", "In our tests on five chlorides and bromides, the gap in r²SCAN with a U was up to 1.5 eV too narrow.", "With spin–orbit coupling a gap in r²SCAN+U+rVV10 is usually too narrow, so it needn't be nearer the real one than the gap without."], "caution": "Some of these results are doubtful; see the notes after them.", "structure": {"cell": {"a": 8.848, "b": 3.807, "c": 14.618}, "sites": [["Tl", "4c", 0.0643, 0.25, 0.1752], ["Mn", "4c", 0.3367, 0.25, 0.9439], ["Cl", "4c", 0.2196, 0.25, 0.7925], ["Cl", "4c", 0.3264, 0.25, 0.5022], ["Cl", "4c", 0.4758, 0.25, 0.1002]], "relaxed_in": "r²SCAN+U+rVV10 (U = 1.7 eV on Mn)", "starting_structure": "a calculated one from the Materials Project"}, "values": {"magnetic_order": "antiferromagnetic", "kind_of_order_is_decided_in_this_method": false, "net_moment_μB_per_formula_unit": 0.0, "site_moments_μB": {"Mn": [4.44, -4.44], "Cl2": [0.05, -0.05], "Cl3": [0.07, -0.07]}, "with_spin_orbit": {"sizes_of_spin_moments_μB": {"Mn": 4.44}}, "without_it_on_the_same_k_points": {"sizes_of_spin_moments_μB": {"Mn": 4.44}}, "list_of_orders": [{"order": "the ground state's order (spins opposed in none of the Mn–Mn pairs at 3.81 Å, none at 3.83 Å, none at 6.47 Å and all at 7.19 Å)", "energy_meV_per_magnetic_atom": -0.5}, {"order": "spins opposed in none of the Mn–Mn pairs at 3.81 Å, none at 3.83 Å, all at 6.47 Å and half at 7.19 Å", "energy_meV_per_magnetic_atom": -0.4}, {"order": "parallel spins", "energy_meV_per_magnetic_atom": 0}, {"order": "spins opposed in none of the Mn–Mn pairs at 3.81 Å, half at 3.83 Å, half at 6.47 Å and half at 7.19 Å", "energy_meV_per_magnetic_atom": 0.9}, {"order": "spins opposed in all of the Mn–Mn pairs at 3.81 Å, half at 3.83 Å, half at 6.47 Å and none at 7.19 Å", "energy_meV_per_magnetic_atom": 1.1}]}, "ground_state": {"method": "r²SCAN+U+rVV10", "program": "dft", "energy_above_hull_meV_per_atom": 0}, "notes_on_the_results": {"notes": ["By their coarse meshes of k-points, the list's energies can be several meV off.", "The magnetic order is undecided, since the lowest states are too close to rank with confidence. One of them has a net moment of 5.0 μB per formula unit, and the values are for another. Spins are parallel out to 6.61 Å, and opposed in all of the Mn–Mn pairs at 7.19 Å and in none at 7.61 Å. The spins form (001) layers 1.6 to 5.7 Å apart, two up and two down.", "This is the lowest state found from 11 collinear starts. The list's distances and energies, per Mn, are from rougher runs with fewer k-points, on the structure relaxed from parallel spins. With the full k-points, and relaxed only where that promised a gain, this state lies 0.5 meV per Mn below parallel spins. Relaxing this order promised next to no gain, so its structure is the one to which the parallel start relaxed. The gap depends on the order: in r²SCAN+U+rVV10 and on the same k-points, another state, with a net moment of 5.0 μB per formula unit, has a gap that is 0.15 eV narrower. The list leaves out further states, from +1.3 up."]}}